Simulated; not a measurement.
{"formula": "Rh2GaAl", "space_group": "P4/mmm", "property": "electric field gradients and quadrupole couplings", "method": {"name": "r²SCAN", "program": "dft", "known_error": "In our tests on 74 crystals, 83 quadrupole couplings of various elements lay typically 10% from the measured ones, and within 25% four times in five, though small ones can be far off."}, "notes": ["The gradients are for atoms at rest. Vzz is the tensor's principal value of largest size. A coupling is the size of eQVzz/h, for the isotope's tabulated quadrupole moment Q (Stone, IAEA, INDC(NDS)-0833, 2021)."], "caution": "Some of these results are doubtful; see the notes after them.", "structure": {"cell": {"a": 4.225, "c": 2.992}, "sites": [["Rh", "2e", 0, 0.5, 0.5], ["Ga", "1a", 0, 0, 0], ["Al", "1c", 0.5, 0.5, 0]], "relaxed_in": "r²SCAN", "starting_structure": "a calculated one from the Alexandria database"}, "values": {"sites": {"Rh": {"Vzz_1e21_V_per_m2": -0.33, "asymmetry": 0.53}, "Ga": {"Vzz_1e21_V_per_m2": 0.87, "asymmetry": 0.0, "isotope": "69Ga", "quadrupole_coupling_size_MHz": 3.61, "highest_NQR_line_MHz": 1.8}, "Al": {"Vzz_1e21_V_per_m2": -0.33, "asymmetry": 0.0, "Vzz_axis": "along c", "isotope": "27Al", "quadrupole_coupling_size_MHz": 1.18, "highest_NQR_line_MHz": 0.354}}}, "ground_state": {"method": "r²SCAN", "program": "dft", "energy_above_hull_meV_per_atom": 2, "magnetic_order": "none"}, "notes_on_the_results": {"notes": ["By Löwdin's projections, Al's p orbital along the axis of Vzz holds 0.72 electrons, and the two across it 0.70 each on average. These counts move charge from anions to cations, so they compare only between sites with like neighbours, and to about 0.03 electron. In our tests an imbalance of under 0.2 electron followed the gradient poorly.", "At Rh and Ga, a coarser mesh of k-points may change the gradient by up to a quarter, or by 0.04 × 10²¹ V/m² where it is small."]}, "run_times": {"this_property": ["r²SCAN single point with electric field gradients (4 atoms, 18,772 k-points): 8 s on 16 vCPUs (AMD EPYC).", "r²SCAN single point with electric field gradients (4 atoms, 7,200 k-points): 29 s on 4 vCPUs (Intel Xeon).", "r²SCAN single point (4 atoms, 3,872 k-points): 16 s on 4 vCPUs (Intel Xeon).", "Together these used 5.1 vCPU-minutes."]}}